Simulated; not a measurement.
{"formula": "In2Se3", "space_group": "Cc", "property": "lattice thermal conductivity", "of": {"temperature_K": 600}, "method": {"name": "the phonons' Boltzmann equation with three-phonon, four-phonon and isotope scattering, and wave-like tunnelling between branches, on forces from r²SCAN+rVV10", "program": "The DFT code, phono3py 4.13 and FourPhonon 1.3, with our own scripts for the force constants", "known_error": "In our test of r²SCAN near 300 K on 7 crystals with such strongly damped phonons, it was typically a factor of 1.4 from the measured value, and mostly too low."}, "notes": ["The conductivity is a mean over directions, for the perfect lattice as it is at 0 K, whether or not that survives to this temperature.", "The force constants were fitted to the forces in 142 randomly displaced supercells, with Born charges found by perturbation theory with r²SCAN.", "The strongest bonds set the cubic forces' share, which says little of a loosely held atom.", "The carriers' medians are weighted by the heat that each mode carries, and that of the free path needn't be the product of the other two. These medians follow whichever modes still carry the heat, so more scattering can raise them.", "Branches are counted from the lowest at each wavevector.", "The phonons' mesh has 810 wavevectors, and a listed mode's share of the heat is that of all its equivalent wavevectors together. The modes nearest Γ also stand for the longer waves that the mesh misses, so their shares, and those of the lowest frequencies, depend on the mesh. The four-phonon rates are sampled at random, so the lifetime and share of a mode that is scattered mostly that way can be far off.", "Tunnelling between branches is in the conductivity, and is left out of the shares of the heat and of the medians.", "An element's sites are numbered in the order in which the structure lists them.", "Wavevectors q are in the reciprocal axes of the conventional cell. After ≡ comes the shortest equivalent one."], "caution": "Some of these results are doubtful; see the notes after them.", "values": {"conductivity_W_per_m_K": 1.0, "conductivity_by_axis_W_per_m_K": {"a": 1.2, "b": 0.84, "c": 1.2}, "principal_conductivities_W_per_m_K": [0.84, 1.0, 1.2], "isotopically_pure_conductivity_W_per_m_K": 1.0, "conductivity_in_100_nm_grains_W_per_m_K": 0.82, "conductivity_by_axis_within_one_100_nm_grain_W_per_m_K": {"a": 0.89, "b": 0.67, "c": 0.95}, "frequency_below_which_heat_is_carried_in_100_nm_grains_cm-1": {"50%": 29, "90%": 70}, "percent_of_heat_by_the_lowest_three_branches_in_100_nm_grains": 77, "lattice_thermal_diffusivity_mm2_per_s": 0.74, "isochoric_heat_capacity_MJ_per_m3_K": 1.41, "heat_carriers": {"median_free_path_nm": 24, "median_speed_km_per_s": 1.6, "median_lifetime_ps": 13, "percent_of_heat_capacity_that_carries_half_the_heat": 0.85}, "frequency_below_which_heat_is_carried_cm-1": {"50%": 26, "90%": 65}, "percent_of_heat_by_frequency_cm-1": {"0 to 10": 5, "10 to 20": 28, "20 to 30": 27, "30 to 40": 20, "40 to 50": 5, "50 to 60": 1, "60 to 70": 4, "70 to 80": 3, "80 to 90": 1, "over 90": 4}, "percent_of_heat_by_branch": {"1": 30, "2": 30, "3": 23, "4": 4, "5": 1, "6": 0, "7 to 30": 13}, "modes_that_carry_the_most_heat": [{"branch": 1, "at": "q = (0, 1/5, 1/9)", "equivalent_wavevectors": 4, "frequency_cm-1": 11, "speed_km_per_s": 2.0, "lifetime_ps": 46, "percent_of_heat": 2.2}, {"branch": 3, "at": "q = (1/9, 1/5, 0)", "equivalent_wavevectors": 4, "frequency_cm-1": 22, "speed_km_per_s": 2.8, "lifetime_ps": 23, "percent_of_heat": 2.2}, {"branch": 3, "at": "q = (1/9, 0, 0)", "equivalent_wavevectors": 2, "frequency_cm-1": 19, "speed_km_per_s": 3.2, "lifetime_ps": 28, "percent_of_heat": 2.0}, {"branch": 3, "at": "q = (0, 1/5, 0)", "equivalent_wavevectors": 2, "frequency_cm-1": 16, "speed_km_per_s": 2.8, "lifetime_ps": 34, "percent_of_heat": 1.9}, {"branch": 1, "at": "q = (1/9, 0, 0)", "equivalent_wavevectors": 2, "frequency_cm-1": 8, "speed_km_per_s": 1.5, "lifetime_ps": 100, "percent_of_heat": 1.7}, {"branch": 2, "at": "q = (1/9, 1/5, −1/9)", "equivalent_wavevectors": 4, "frequency_cm-1": 14, "speed_km_per_s": 1.9, "lifetime_ps": 35, "percent_of_heat": 1.6}, {"branch": 2, "at": "q = (1/9, 0, 0)", "equivalent_wavevectors": 2, "frequency_cm-1": 8, "speed_km_per_s": 1.6, "lifetime_ps": 94, "percent_of_heat": 1.6}, {"branch": 3, "at": "q = (1/9, 0, −1/9)", "equivalent_wavevectors": 2, "frequency_cm-1": 18, "speed_km_per_s": 2.8, "lifetime_ps": 28, "percent_of_heat": 1.6}], "heat_capacity_weighted_anharmonic_linewidth_percent_of_frequency": 4.8, "that_linewidth_without_four_phonon_scattering_percent": 1.9, "cubic_forces_at_classical_thermal_displacements_percent_of_harmonic": 27, "four_phonon_percent_of_heat_carrying_phonons_scattering": 25, "tunnelling_percent_of_conductivity": 13}, "structure": {"cell": {"a": 7.093, "b": 12.275, "c": 7.077, "beta": 109.23}, "sites": [["In", "4a", 0, 0.0847, 0], ["In", "4a", 0.0281, 0.2558, 0.5036], ["Se", "4a", 0.1249, 0.4243, 0.3517], ["Se", "4a", 0.138, 0.2669, 0.8956], ["Se", "4a", 0.1781, 0.0801, 0.3912]], "relaxed_in": "r²SCAN+rVV10", "starting_structure": "a calculated one from the Alexandria database"}, "ground_state": {"method": "r²SCAN+rVV10", "program": "dft", "energy_above_hull_meV_per_atom": 9, "magnetic_order": "none"}, "notes_on_the_results": {"notes": ["The direction of the lowest principal value lies along b.", "The conductivity would be 51% higher without four-phonon scattering, and unchanged in the relaxation-time approximation. The rise without four-phonon scattering is more than those collisions' share suggests, partly since it rests on modes with little other scattering, which are sampled coarsely.", "Our own correction for the longest sound waves, which phono3py's mesh samples poorly, gives 11% of the conductivity.", "The grains' walls are taken to scatter every phonon. The conductivity in grains includes 0.14 W/(m K) of tunnelling, which was calculated again with the walls' scattering added to the modes' widths. The values by axis within one grain include tunnelling.", "Tunnelling isn't calculated again for the mean values without four-phonon scattering and with one isotope of each element, but is held at 0.14 W/(m K).", "By the fitted force constants, the lowest optical mode at Γ is 37 cm⁻¹, moving the atoms mostly along a, with 56% of its kinetic energy on In (32% on In1 and 24% on In2) and 44% on Se (23% on Se1 and 11% on Se3); and the lowest mode of the waves that double the cell, at the zone-boundary point q = (1, 0, 0) ≡ (0, 1, 0), is 27 cm⁻¹, with 55% of its kinetic energy on In (36% on In2 and 20% on In1) and 45% on Se (21% on Se2 and 14% on Se1). Under 40 cm⁻¹ the fit can be off by tens of cm⁻¹, and can hide a weak instability. A mode can be low because its atoms are heavy, so these shares needn't show which atom is held most loosely.", "At 600 K its phonons are strongly damped. Heat then also shifts their frequencies, which is left out, and can change the value by a third or more.", "A separate calculation of its harmonic spectrum, by frozen waves, found no imaginary mode at its own wavevectors.", "The remaining notes are on the crystal's structure and ground state.", "The crystal lies 9 meV per atom above another structure of this formula, one built by analogy with a form of In₂S₃, in space group I4_1/amd.", "At its size, the gap in r²SCAN+rVV10 is typically 20 to 40% too narrow, by our tests, and can be under half the real one."]}, "run_times": {"this_property": ["Drawing of randomly displaced supercells: 1 s on 4 vCPUs (AMD EPYC).", "r²SCAN+rVV10 single point, 146 runs: from 8 s (30 atoms, 2×2×2 k-mesh) to 44 s (50 atoms, 16 k-points) on 16 vCPUs, summing to 39 min.", "r²SCAN DFPT permittivity and Born charges with their ground state (10 atoms, 100 k-points, further k-points of its own for the field's response): 90 s on 16 vCPUs (AMD EPYC).", "phono3py and FourPhonon, phonon Boltzmann transport with three-phonon scattering and randomly sampled four-phonon processes, after a fit of force constants to given forces (10 atoms, 810 three-phonon q-points): 7.9 min on 16 vCPUs (AMD EPYC).", "Together these used 13 vCPU-hours."]}}